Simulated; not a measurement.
{"formula": "Sc5TiCu6", "space_group": "Immm", "property": "electric field gradients and quadrupole couplings", "method": {"name": "r²SCAN", "program": "dft", "known_error": "In our tests on 74 crystals, 83 quadrupole couplings of various elements lay typically 10% from the measured ones, and within 25% four times in five, though small ones can be far off."}, "notes": ["The gradients are for atoms at rest. Vzz is the tensor's principal value of largest size. A coupling is the size of eQVzz/h, for the isotope's tabulated quadrupole moment Q (Stone, IAEA, INDC(NDS)-0833, 2021). A site's number counts its element's sites in the structure's order."], "caution": "Some of these results are doubtful; see the notes after them.", "values": {"sites": {"Sc1": {"Vzz_1e21_V_per_m2": -2.34, "asymmetry": 0.46, "isotope": "45Sc", "quadrupole_coupling_size_MHz": 12.4, "highest_NQR_line_MHz": 2.6}, "Sc2": {"Vzz_1e21_V_per_m2": 0.94, "asymmetry": 0.69, "isotope": "45Sc", "quadrupole_coupling_size_MHz": 5.01, "highest_NQR_line_MHz": 1.02}, "Sc3": {"Vzz_1e21_V_per_m2": -0.65, "asymmetry": 0.66, "isotope": "45Sc", "quadrupole_coupling_size_MHz": 3.46, "highest_NQR_line_MHz": 0.707}, "Ti": {"Vzz_1e21_V_per_m2": 0.86, "asymmetry": 0.31, "isotope": "49Ti", "quadrupole_coupling_size_MHz": 5.14, "highest_NQR_line_MHz": 1.09}, "Cu1": {"Vzz_1e21_V_per_m2": -1.12, "asymmetry": 0.86, "Vzz_axis": "along b (towards a neighbouring Cu)", "isotope": "63Cu", "quadrupole_coupling_size_MHz": 5.96, "highest_NQR_line_MHz": 3.33}, "Cu2": {"Vzz_1e21_V_per_m2": -1.06, "asymmetry": 0.57, "Vzz_axis": "along b", "isotope": "63Cu", "quadrupole_coupling_size_MHz": 5.64, "highest_NQR_line_MHz": 2.97}}}, "structure": {"cell": {"a": 4.53, "b": 6.439, "c": 13.563}, "sites": [["Sc", "2a", 0, 0, 0], ["Sc", "4i", 0, 0, 0.3258], ["Sc", "4j", 0.5, 0, 0.1621], ["Ti", "2d", 0.5, 0, 0.5], ["Cu", "4h", 0, 0.2153, 0.5], ["Cu", "8l", 0, 0.2724, 0.1583]], "relaxed_in": "r²SCAN", "starting_structure": "a calculated one from the Alexandria database"}, "ground_state": {"method": "r²SCAN", "program": "dft", "energy_above_hull_meV_per_atom": 25, "magnetic_order": "none"}, "notes_on_the_results": {"notes": ["By Löwdin's projections, Cu1's d orbitals hold 9.67 electrons, and dxy + dx²−y² − (dxz + dyz)/2 − dz² is 0.00, with z along the axis of Vzz; Cu2's d orbitals hold 9.67 electrons, and dxy + dx²−y² − (dxz + dyz)/2 − dz² is 0.00, with z along the axis of Vzz. These counts move charge from anions to cations, so they compare only between sites with like neighbours, and to about 0.03 electron. A positive imbalance makes Vzz more positive, but uneven p orbitals, which aren't counted, often outweigh it.", "At Sc1, Sc2, Sc3 and Ti, a coarser mesh of k-points may change the gradient by up to a quarter, or by 0.04 × 10²¹ V/m² where it is small.", "Where the asymmetry is near 1, Vzz's sign and axis say little."]}, "run_times": {"this_property": ["r²SCAN single point with electric field gradients, 2 runs (12 atoms): 8 s (480 k-points) and 33 s (960 k-points) on 16 vCPUs.", "r²SCAN single point (12 atoms, 480 k-points): 22 s on 16 vCPUs (Intel Xeon).", "Together these used 17 vCPU-minutes."]}}